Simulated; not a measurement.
{"material": "amorphous SiO₂/largely crystalline HfO₂ with an oxide layer of 50% Ag and 50% Ge", "family": "dipole layers between amorphous silica and largely crystalline hafnia", "design": {"dopant": "Ag", "codopant": "Ge", "share": 50}, "added_cations_1e14_per_cm2": {"Ag": 3.63, "Ge": 3.63}, "method": "Learned potentials made this structure. NEP89 quenched the two films, and PET-MAD relaxed them, and then, with every mass set to 25 u, melted the middle of the stack at 5000 K, held it at 3200 K for 4.5 ps, cooled it to 1400 K in 9 ps and then to 100 K, and relaxed it. r²SCAN at 500 eV (PAW, Γ point, dipole correction) then relaxed it for up to 12 steps, towards 0.12 eV/Å. Atoms tagged 0 stayed where the potentials put them, and those tagged 2 moved as one body. The undoped stacks' and crystalline oxides' values were calculated beforehand in the DFT code, with the same PAW files. A threshold shift is the vacuum step of a blank, which is the same stack with a layer of HfO₂, less this stack's.", "check_against_measurements": "This method missed its check: for six elements, differences between mean shifts were 0.32 V off, where 0.25 was allowed and predicting no change gives 0.44. That supports a large change's direction, and not its size. The other quantities are unchecked. No measured shift was compared for Ag. No measured shift was compared for Ge.", "limits": "There is no silicon channel, gate metal or fixed charge, and the layer was put at the interface by hand. The potentials have no explicit long-range electrostatics. PET-MAD's energies favour large dipoles more than r²SCAN's do, so it probably exaggerates differences between layers. The slab's free faces can set its gap. The melt's height is fixed by an assumed volume for each oxide, which the added thickness mostly repeats.", "note": "This is one small glass. Its step scatters from glass to glass by 0.6 to 1.2 V, depending on the layer, so only the mean of many is a prediction. A state's shares are as the DFT code divides it among the atoms, and another division would give other shares.", "zero_of_the_shifts": "The blank only adds HfO₂ to HfO₂, which should shift nothing, yet its vacuum step lies 0.26 ± 0.05 V from that of the stack with no layer, for an unknown cause. So the zero of these shifts is unsure by about that much, and those from the blank were mostly more negative than the measured ones.", "threshold_shift_of_all_cells_V": {"mean": -0.768, "standard_error": 0.079, "cells": 123, "mean_from_the_stack_with_no_layer": -0.512}, "r2SCAN": {"vacuum_step_hafnia_less_silica_eV": -0.916, "slab_gap_eV": 2.324, "highest_filled_state_shares": {"Si": 0.02, "O": 0.38, "Hf": 0.0, "Ag": 0.59, "Ge": 0.0}, "lowest_empty_state_shares": {"Si": 0.02, "O": 0.43, "Hf": 0.06, "Ag": 0.47, "Ge": 0.02}, "threshold_shift_V": -1.059, "largest_force_left_eV_per_angstrom": 0.114, "dopants": {"Ag": {"effective_coordination_number": 3.59, "oxygen_bond_angstrom": 2.407, "share_of_its_oxygens_on_Si": 0.56, "share_of_its_oxygens_on_Hf": 0.56}, "Ge": {"effective_coordination_number": 4.45, "oxygen_bond_angstrom": 1.79, "share_of_its_oxygens_on_Si": 0.29, "share_of_its_oxygens_on_Hf": 0.76}}, "Si_O_Si_bridges": 43, "oxygens_on_one_Si": 10, "O_O_bonds": 0}, "structure_from_the_learned_potentials": {"cell_angstrom": [10.5, 10.5, 29.0], "elements": "Si Si O O O Si O Si Si O O Si O O Si O O O O O O Si O O Si Si Si Si O O O Si O O O O Si O Si O O O O O Si O O O Si O O Si O Si O O Si O O O Si O Si O O O O O Si O Si O O O O Hf O Hf O Hf O O Hf O Hf Hf O O Hf O O O Hf O Hf O Hf O O O Hf O Hf O Hf Hf O Hf O O O O O O O O O O O O Hf O O O O Hf Hf O O Hf O O O Hf Hf Hf O Hf O O Hf O O O Ag O Ag Ge O O O Ge O Ge O Ag O Ge O O Ag O", "tags": "011011000100011110110110101111011001110111111100100100111010000011000100212111112222122221121212211111221112212111212121221212121222212221112211111111111111111111", "positions_angstrom": [[5.265, 9.789, 6.329], [7.513, 5.782, 9.344], [2.567, 7.227, 12.131], [4.364, 3.748, 6.734], [8.621, 5.388, 10.478], [0.994, 6.852, 12.063], [2.082, 4.79, 7.385], [4.171, 7.804, 8.343], [0.012, 1.104, 7.056], [3.49, 9.629, 12.027], [4.382, 6.175, 8.062], [0.307, 8.926, 6.065], [2.952, 1.602, 7.539], [0.775, 3.108, 13.848], [9.206, 8.766, 11.442], [8.922, 4.224, 13.519], [6.827, 5.714, 12.564], [5.263, 8.869, 7.707], [10.459, 3.813, 11.458], [4.872, 9.816, 15.104], [6.665, 4.502, 8.855], [3.779, 8.135, 11.521], [1.773, 2.927, 9.267], [0.81, 10.486, 6.168], [4.332, 8.421, 15.665], [8.231, 9.89, 6.302], [1.182, 1.521, 13.882], [6.628, 7.095, 11.746], [0.703, 6.153, 10.634], [1.727, 1.072, 12.417], [0.596, 0.721, 8.554], [7.318, 4.559, 13.547], [0.663, 5.691, 13.224], [3.448, 6.298, 5.693], [4.139, 8.991, 5.403], [7.851, 8.08, 12.08], [3.114, 0.648, 11.686], [7.309, 2.432, 10.495], [2.056, 1.378, 8.872], [9.183, 10.336, 11.539], [9.319, 8.277, 9.873], [2.48, 1.437, 14.857], [6.547, 6.818, 10.139], [6.424, 3.217, 13.203], [10.161, 4.95, 10.348], [4.393, 1.558, 12.153], [1.498, 8.148, 5.274], [10.365, 4.466, 8.861], [10.464, 4.202, 13.018], [6.758, 9.815, 5.643], [2.825, 8.132, 7.484], [6.153, 3.228, 9.788], [8.307, 6.558, 8.154], [2.994, 7.885, 5.877], [3.874, 8.057, 9.902], [2.839, 0.67, 10.078], [4.947, 3.077, 12.43], [8.932, 0.849, 6.693], [10.405, 0.694, 14.408], [9.318, 9.075, 5.375], [3.603, 5.219, 6.954], [0.397, 2.699, 6.946], [4.455, 2.186, 7.341], [5.073, 0.924, 6.504], [5.099, 3.784, 10.977], [0.0, 8.098, 12.235], [5.297, 2.321, 8.74], [10.45, 8.149, 7.483], [1.056, 3.74, 8.054], [5.186, 7.697, 12.149], [9.045, 8.014, 8.312], [8.076, 9.159, 7.735], [2.162, 5.81, 23.667], [0.872, 2.479, 18.798], [9.157, 5.81, 23.663], [8.967, 8.528, 18.113], [7.122, 9.523, 18.253], [3.589, 6.517, 19.714], [9.091, 7.169, 19.696], [7.349, 0.678, 19.544], [9.15, 3.0, 23.723], [2.156, 0.559, 23.673], [0.408, 1.851, 23.301], [0.412, 0.598, 21.717], [9.422, 3.321, 18.378], [9.164, 9.689, 22.203], [9.162, 0.561, 23.674], [0.408, 3.324, 21.914], [3.909, 7.1, 23.299], [3.737, 2.663, 18.574], [0.514, 7.713, 17.968], [5.659, 8.25, 23.726], [7.454, 5.903, 19.529], [5.655, 0.559, 23.659], [4.019, 0.9, 19.616], [7.417, 0.592, 21.716], [2.16, 4.437, 22.195], [9.238, 4.672, 20.073], [2.117, 4.721, 20.07], [4.964, 2.318, 15.819], [6.128, 6.219, 16.326], [5.525, 9.891, 20.115], [9.155, 4.435, 22.197], [7.395, 5.846, 21.717], [0.422, 6.198, 19.614], [5.761, 3.368, 18.436], [2.543, 3.903, 16.076], [5.652, 4.44, 22.199], [2.162, 3.002, 23.724], [2.847, 5.881, 18.006], [2.159, 8.252, 23.725], [7.6, 0.787, 15.097], [2.24, 0.028, 20.154], [9.023, 1.811, 19.615], [7.414, 8.57, 21.914], [5.769, 1.932, 19.997], [5.654, 5.808, 23.677], [5.684, 7.242, 19.424], [3.897, 0.59, 21.712], [0.248, 4.867, 17.886], [5.66, 9.681, 22.196], [5.652, 3.0, 23.724], [7.612, 4.329, 18.172], [3.91, 8.566, 21.906], [9.329, 9.837, 16.667], [3.904, 1.85, 23.293], [2.204, 3.967, 18.108], [3.906, 3.314, 21.898], [5.741, 4.679, 20.008], [7.408, 7.099, 23.301], [0.412, 8.57, 21.904], [0.414, 5.847, 21.712], [7.402, 3.32, 21.904], [0.446, 0.65, 19.51], [0.412, 7.104, 23.295], [2.161, 9.688, 22.197], [3.914, 5.843, 21.715], [5.913, 0.67, 16.208], [9.265, 9.84, 19.776], [5.365, 8.103, 16.938], [7.405, 1.853, 23.295], [9.164, 8.25, 23.726], [1.912, 7.345, 20.246], [5.159, 4.859, 17.214], [9.437, 5.115, 16.002], [4.712, 0.027, 17.866], [2.469, 6.032, 15.28], [9.243, 0.816, 15.743], [1.256, 10.26, 17.87], [4.721, 6.998, 14.956], [7.196, 5.112, 15.063], [5.391, 8.853, 18.589], [7.735, 6.911, 17.503], [3.485, 2.862, 15.069], [2.738, 8.41, 16.113], [7.819, 1.192, 12.63], [6.904, 1.723, 17.766], [2.007, 8.7, 17.738], [3.89, 3.684, 13.536], [3.507, 8.44, 18.738], [8.633, 0.93, 9.632], [9.522, 2.309, 16.617]]}, "structure_after_r2SCAN": {"cell_angstrom": [10.5, 10.5, 29.0], "elements": "Si Si O O O Si O Si Si O O Si O O Si O O O O O O Si O O Si Si Si Si O O O Si O O O O Si O Si O O O O O Si O O O Si O O Si O Si O O Si O O O Si O Si O O O O O Si O Si O O O O Hf O Hf O Hf O O Hf O Hf Hf O O Hf O O O Hf O Hf O Hf O O O Hf O Hf O Hf Hf O Hf O O O O O O O O O O O O Hf O O O O Hf Hf O O Hf O O O Hf Hf Hf O Hf O O Hf O O O Ag O Ag Ge O O O Ge O Ge O Ag O Ge O O Ag O", "tags": "011011000100011110110110101111011001110111111100100100111010000011000100212111112222122221121212211111221112212111212121221212121222212221112211111111111111111111", "positions_angstrom": [[5.265, 9.789, 6.329], [7.512, 5.783, 9.34], [2.562, 7.24, 12.123], [4.364, 3.748, 6.734], [8.622, 5.391, 10.474], [0.988, 6.876, 12.05], [2.082, 4.79, 7.385], [4.171, 7.804, 8.343], [0.012, 1.104, 7.056], [3.486, 9.642, 12.028], [4.382, 6.175, 8.062], [0.307, 8.926, 6.065], [2.952, 1.602, 7.539], [0.802, 3.159, 13.834], [9.202, 8.788, 11.427], [8.918, 4.226, 13.491], [6.828, 5.724, 12.538], [5.263, 8.869, 7.707], [10.474, 3.83, 11.446], [4.966, 9.929, 15.067], [6.665, 4.502, 8.855], [3.775, 8.148, 11.515], [1.765, 2.922, 9.268], [0.81, 10.486, 6.168], [4.401, 8.544, 15.634], [8.231, 9.89, 6.302], [1.222, 1.58, 13.879], [6.626, 7.108, 11.73], [0.702, 6.175, 10.618], [1.753, 1.114, 12.415], [0.596, 0.721, 8.554], [7.327, 4.577, 13.531], [0.629, 5.726, 13.203], [3.448, 6.298, 5.693], [4.139, 8.991, 5.403], [7.852, 8.093, 12.07], [3.131, 0.664, 11.686], [7.348, 2.443, 10.484], [2.056, 1.378, 8.872], [9.174, 10.354, 11.552], [9.32, 8.282, 9.871], [2.522, 1.514, 14.852], [6.546, 6.825, 10.126], [6.426, 3.237, 13.206], [10.164, 4.97, 10.341], [4.415, 1.569, 12.147], [1.498, 8.148, 5.274], [10.365, 4.466, 8.861], [10.462, 4.228, 13.006], [6.758, 9.815, 5.643], [2.825, 8.132, 7.484], [6.172, 3.22, 9.778], [8.307, 6.558, 8.154], [2.994, 7.885, 5.877], [3.864, 8.07, 9.898], [2.839, 0.68, 10.079], [4.964, 3.093, 12.414], [8.932, 0.849, 6.693], [10.454, 0.749, 14.414], [9.318, 9.075, 5.375], [3.603, 5.219, 6.954], [0.397, 2.699, 6.946], [4.455, 2.186, 7.341], [5.073, 0.924, 6.504], [5.124, 3.78, 10.959], [0.0, 8.128, 12.218], [5.297, 2.321, 8.74], [10.45, 8.149, 7.483], [1.056, 3.74, 8.054], [5.19, 7.712, 12.134], [9.045, 8.014, 8.312], [8.076, 9.159, 7.735], [2.225, 5.951, 23.635], [0.928, 2.607, 18.782], [9.22, 5.951, 23.631], [9.026, 8.646, 18.092], [7.185, 9.623, 18.257], [3.659, 6.634, 19.674], [9.146, 7.294, 19.666], [7.411, 0.802, 19.512], [9.213, 3.142, 23.691], [2.219, 0.701, 23.641], [0.471, 1.993, 23.269], [0.475, 0.739, 21.685], [9.482, 3.446, 18.348], [9.227, 9.83, 22.171], [9.225, 0.702, 23.642], [0.47, 3.466, 21.882], [3.972, 7.241, 23.267], [3.793, 2.788, 18.552], [0.584, 7.854, 17.946], [5.722, 8.391, 23.694], [7.514, 6.024, 19.501], [5.718, 0.701, 23.627], [4.072, 1.024, 19.584], [7.48, 0.734, 21.684], [2.223, 4.579, 22.163], [9.3, 4.803, 20.044], [2.191, 4.847, 20.035], [4.996, 2.443, 15.797], [6.179, 6.335, 16.284], [5.574, 10.023, 20.087], [9.218, 4.576, 22.165], [7.458, 5.987, 21.685], [0.491, 6.332, 19.586], [5.817, 3.488, 18.415], [2.588, 4.005, 16.054], [5.715, 4.581, 22.167], [2.225, 3.143, 23.692], [2.878, 6.008, 17.972], [2.222, 8.393, 23.693], [7.655, 0.912, 15.089], [2.299, 0.14, 20.122], [9.078, 1.935, 19.573], [7.477, 8.712, 21.882], [5.831, 2.058, 19.963], [5.718, 5.949, 23.645], [5.749, 7.368, 19.396], [3.96, 0.732, 21.68], [0.304, 4.991, 17.863], [5.723, 9.822, 22.164], [5.715, 3.141, 23.692], [7.667, 4.44, 18.154], [3.973, 8.708, 21.874], [9.381, 9.99, 16.688], [3.967, 1.992, 23.261], [2.251, 4.08, 18.083], [3.969, 3.455, 21.866], [5.794, 4.81, 19.978], [7.472, 7.24, 23.269], [0.475, 8.712, 21.872], [0.477, 5.988, 21.68], [7.465, 3.461, 21.872], [0.504, 0.775, 19.483], [0.475, 7.245, 23.263], [2.224, 9.829, 22.165], [3.976, 5.984, 21.683], [5.958, 0.805, 16.181], [9.335, 9.967, 19.753], [5.428, 8.224, 16.911], [7.468, 1.995, 23.263], [9.227, 8.391, 23.694], [1.985, 7.459, 20.22], [5.217, 5.01, 17.213], [9.428, 5.396, 16.02], [4.772, 0.149, 17.834], [2.519, 6.177, 15.373], [9.297, 0.944, 15.737], [1.327, 10.408, 17.834], [4.773, 7.114, 14.933], [7.208, 5.171, 15.035], [5.446, 8.979, 18.562], [7.808, 7.022, 17.451], [3.506, 2.952, 15.041], [2.809, 8.554, 16.088], [7.779, 1.141, 12.675], [6.949, 1.832, 17.734], [2.073, 8.845, 17.711], [3.894, 3.729, 13.488], [3.571, 8.56, 18.709], [9.046, 1.307, 9.803], [9.575, 2.447, 16.584]]}, "run_times": ["melt and quench of 2 cells with the learned potential PET-MAD, 64 runs (162 atoms): 2,078 to 6,622 s each on 4 vCPUs (AMD EPYC, Intel Xeon).", "r²SCAN relaxation, 127 runs (162 atoms): 109 to 910 s each on 16 vCPUs (AMD EPYC, Intel Xeon).", "HSE06 single point, 3 runs (162 atoms): 580 to 706 s each on 16 vCPUs (AMD EPYC)."]}